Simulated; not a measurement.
{"formula": "Mg2Pd8Sn", "space_group": "C2/m", "property": "plasma frequency and Fermi velocity", "method": {"name": "r²SCAN", "program": "The DFT code and BoltzTraP2 26.3.1", "known_error": "In our tests on 28 metals, its plasma frequencies missed the measured ones by 13% in the median and were mostly too high, most of all in the magnets Fe and FeSn, at 1.7 and 2.6 times the measured."}, "notes": ["BoltzTraP2 interpolated the bands from 2646 irreducible k-points. The sums over the Fermi surface are at 300 K, without spin–orbit coupling. The plasma frequency is Drude's, unscreened. All electrons are taken to have one mean free path λ, which isn't calculated. Correlations that make electrons heavier are left out."], "values": {"plasma_frequency_eV": 4.26, "rms_fermi_velocity_1e5_m_per_s": 5.71, "resistivity_times_mean_free_path_1e-16_ohm_m2": 17.2, "lowest_plasma_frequency_eV": 3.5, "highest_plasma_frequency_eV": 4.79, "resistivity_times_mean_free_path_along_best_axis_1e-16_ohm_m2": 14.3, "resistivity_times_mean_free_path_along_worst_axis_1e-16_ohm_m2": 21.7}, "structure": {"cell": {"a": 14.115, "b": 4.081, "c": 6.163, "beta": 105.18}, "sites": [["Mg", "4i", 0.2788, 0, 0.3472], ["Pd", "4i", 0.095, 0, 0.458], ["Pd", "4i", 0.1785, 0, 0.9144], ["Pd", "4i", 0.3545, 0, 0.8038], ["Pd", "4i", 0.4587, 0, 0.2716], ["Sn", "2a", 0, 0, 0]], "relaxed_in": "r²SCAN", "starting_structure": "a calculated one from the Alexandria database"}, "ground_state": {"method": "r²SCAN", "program": "dft", "energy_above_hull_meV_per_atom": 21, "magnetic_order": "none"}, "notes_on_the_results": {"notes": ["The plasma frequency is 4.79 eV at 20° from [10−1], 4.39 at 24° from [101] and 3.50 along b, with a root mean square of 4.26. On their own k-mesh, these sums have 0.33 states per eV and atom at the Fermi level.", "The resistivity times λ is 14.3 × 10⁻¹⁶ Ω m² at 22° from [10−1], 17.0 at 22° from [101] and 21.7 along b, with a harmonic mean of 17.2."]}, "run_times": {"this_property": ["r²SCAN single point with band energies, 10 runs (11 atoms, 280 k-points): from 12 s (bands at 128 k-points) to 30 s (bands at 882 k-points) on 16 vCPUs (AMD EPYC), summing to 3.8 min.", "BoltzTraP2, band interpolation and Boltzmann transport, 4 runs (11 atoms, 8 bands): from 9 s (128 irreducible k-points) to 50 s (2,646 irreducible k-points) on 4 vCPUs (AMD EPYC), summing to 84 s.", "Together these used 66 vCPU-minutes."]}}